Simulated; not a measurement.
{"formula": "LiAl2Br8", "space_group": "C2/m", "property": "plasma frequency and Fermi velocity", "method": {"name": "r²SCAN+rVV10", "program": "The DFT code and BoltzTraP2 26.3.1", "known_error": "In our tests on 28 metals, its plasma frequencies missed the measured ones by 13% in the median and were mostly too high, most of all in the magnets Fe and FeSn, at 1.7 and 2.6 times the measured."}, "notes": ["BoltzTraP2 interpolated the bands from 264 irreducible k-points. The sums over the Fermi surface are at 300 K, without spin–orbit coupling. The plasma frequency is Drude's, unscreened. All electrons are taken to have one mean free path λ, which isn't calculated. Correlations that make electrons heavier are left out.", "These are the figures of the magnetic order that is given, and can change much with that order.", "The remaining notes are on the crystal's structure and ground state.", "Without a U, r²SCAN+rVV10 can turn an insulating oxide or halide with moments into a metal.", "r²SCAN+rVV10 can give a metal moments that are too large, or that the real one lacks, and can choose the wrong order."], "caution": "Some of these results are doubtful; see the notes after them.", "values": {"plasma_frequency_eV": 1.36, "rms_fermi_velocity_1e5_m_per_s": 2.77, "resistivity_times_mean_free_path_1e-16_ohm_m2": 81.0, "lowest_plasma_frequency_eV": 0.09, "highest_plasma_frequency_eV": 2.34, "resistivity_times_mean_free_path_along_best_axis_1e-16_ohm_m2": 27.4, "resistivity_times_mean_free_path_along_worst_axis_1e-16_ohm_m2": null}, "structure": {"cell": {"a": 14.246, "b": 7.159, "c": 6.414, "beta": 90.98}, "sites": [["Li", "2a", 0, 0, 0], ["Al", "4i", 0.1609, 0, 0.6301], ["Br", "4i", 0.1672, 0, 0.2672], ["Br", "4i", 0.3155, 0, 0.7489], ["Br", "8j", 0.0811, 0.2533, 0.7568]], "relaxed_in": "r²SCAN+rVV10", "starting_structure": "a calculated one from the Alexandria database"}, "ground_state": {"method": "r²SCAN+rVV10", "program": "dft", "energy_above_hull_meV_per_atom": 70, "magnetic_order": "antiferromagnetic"}, "notes_on_the_results": {"notes": ["The plasma frequency is 2.34 eV along b, 0.15 at 6° from a and 0.09 at 6° from the normal to the ab plane, with a root mean square of 1.36. On their own k-mesh, these sums have 0.27 states per eV and atom at the Fermi level.", "The resistivity times λ is 27.4 × 10⁻¹⁶ Ω m² along b, 2600 at 11° from a and 5000 at 11° from the normal to the ab plane, with a harmonic mean of 81.0. A product of over 999 isn't given as a value, since it is only rough, and the k-mesh's noise can make it far too low.", "A plasma frequency under 0.2 eV may be mostly the k-mesh's noise.", "Its free electrons move almost only along one direction. Such a metal often opens a gap by a Peierls distortion, which needs a larger cell or less symmetry than the relaxation allows.", "The remaining notes are on the crystal's structure and ground state.", "The crystal's relaxation moved far from the starting structure.", "Each spin is spread over several atoms or lies between them. The spin density's absolute value adds up to 0.96 μB per formula unit, and the moments within atomic spheres, without their signs, to 0.57. The state that counts as parallel spins has a net moment of 0.96 μB per formula unit.", "The ground state's Fermi level lies about 0.3 eV below a gap of about 4.5 eV, with 2 holes between them for every 22 atoms."]}, "run_times": {"this_property": ["r²SCAN+rVV10 single point with band energies, 5 runs (22 atoms, 160 k-points, spin-polarised): from 65 s (bands at 104 k-points) to 2.7 min (bands at 36 k-points) on 16 vCPUs (Intel Xeon), summing to 7.6 min.", "BoltzTraP2, band interpolation and Boltzmann transport, 3 runs (22 atoms, 28 bands): from 5 s (36 irreducible k-points) to 8 s (264 irreducible k-points) on 4 vCPUs (AMD EPYC), summing to 19 s.", "Together these used 2.1 vCPU-hours."]}}